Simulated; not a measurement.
{"formula": "LaMg2Bi2", "space_group": "Cmcm", "property": "plasma frequency and Fermi velocity", "method": {"name": "r²SCAN+rVV10", "program": "The DFT code and BoltzTraP2 26.3.1", "known_error": "In our tests on 28 metals, its plasma frequencies missed the measured ones by 13% in the median and were mostly too high, most of all in the magnets Fe and FeSn, at 1.7 and 2.6 times the measured."}, "notes": ["BoltzTraP2 interpolated the bands from 927 irreducible k-points. The sums over the Fermi surface are at 300 K, without spin–orbit coupling. The plasma frequency is Drude's, unscreened. All electrons are taken to have one mean free path λ, which isn't calculated. Correlations that make electrons heavier are left out."], "caution": "The crystal's structure or ground state is in some doubt; see the notes after the results.", "structure": {"cell": {"a": 4.513, "b": 27.728, "c": 4.521}, "sites": [["La", "4c", 0, 0.1566, 0.25], ["Mg", "4c", 0, 0.5418, 0.25], ["Mg", "4c", 0, 0.9607, 0.25], ["Bi", "4c", 0, 0.383, 0.25], ["Bi", "4c", 0, 0.7503, 0.25]], "relaxed_in": "r²SCAN+rVV10", "starting_structure": "a calculated one from the Alexandria database"}, "values": {"plasma_frequency_eV": 4.21, "rms_fermi_velocity_1e5_m_per_s": 8.12, "resistivity_times_mean_free_path_1e-16_ohm_m2": 24.3, "lowest_plasma_frequency_eV": 1.22, "highest_plasma_frequency_eV": 5.11, "resistivity_times_mean_free_path_along_best_axis_1e-16_ohm_m2": 16.5, "resistivity_times_mean_free_path_along_worst_axis_1e-16_ohm_m2": 258}, "ground_state": {"method": "r²SCAN+rVV10", "program": "dft", "energy_above_hull_meV_per_atom": 78, "magnetic_order": "none"}, "notes_on_the_results": {"notes": ["The plasma frequency is 5.11 eV along c, 5.06 along a and 1.22 along b, with a root mean square of 4.21. On their own k-mesh, these sums have 0.29 states per eV and atom at the Fermi level.", "The resistivity times λ is 16.5 × 10⁻¹⁶ Ω m² along c, 17.0 along a and 258 along b, with a harmonic mean of 24.3.", "The remaining notes are on the crystal's structure and ground state.", "Another structure of this formula, one from Alexandria in space group P-3m1, lies 35 meV per atom below the crystal."]}, "run_times": {"this_property": ["r²SCAN+rVV10 single point with band energies, 7 runs (10 atoms, 243 k-points): from 10 s (bands at 144 k-points) to 40 s (bands at 927 k-points) on 16 vCPUs, summing to 2.4 min.", "BoltzTraP2, band interpolation and Boltzmann transport, 4 runs (10 atoms): from 4 s (4 bands, 68 irreducible k-points) to 8 s (5 bands, 927 irreducible k-points) on 4 vCPUs (AMD EPYC), summing to 23 s.", "Together these used 39 vCPU-minutes."]}}